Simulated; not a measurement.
{"formula": "C7H14ClN10O6Pr", "space_group": "P-1", "property": "refractive index and optical absorption", "method": {"name": "r²SCAN+rVV10 by independent particles, moved to HSE06's gap, without excitons, local fields, phonons or spin–orbit coupling", "program": "our DFT code", "known_error": "We have no test with 4f electrons held in the core, and in our tests on 54 other crystals with direct gaps over 1.2 eV, it missed the refractive index measured below the gap by 3% on average."}, "notes": ["Local fields would lower the index and the absorption most for light polarised perpendicular to its layers. In our tests on four layered semiconductors, that index less the one within the layers was 0.2 to 0.6 too high, so a large birefringence may be half the real one, and a small one many times too small or of the wrong sign. The 4f electrons of Pr are held in the core, so every transition from or to them is missing, and the real crystal can absorb light below these onsets.", "Coordinates of k are in the reciprocal axes of the conventional cell.", "The remaining notes are on the crystal's structure and ground state.", "Pr is calculated as trivalent, with its 4f electrons held in the core, so their moment and levels are left out. Its PAW file is pslibrary's, regenerated with an added f projector that was set by agreement with VASP.", "Pr's filled 4f level can really lie above the anions' bands, and narrow the gap greatly.", "The gap in r²SCAN+rVV10 is usually too narrow, unless a real 4f level lies inside it."], "caution": "The crystal's structure or ground state is in some doubt; see the notes after the results.", "values": {"refractive_index_at_long_wavelengths": 1.7, "electronic_permittivity": 2.89, "refractive_index_at_589_nm": 1.72, "refractive_index_at_589_nm_by_polarisation": {"at 33° from a": 1.6, "at 44° from b": 1.75, "at 42° from c": 1.81}, "birefringence_at_long_wavelengths": 0.198, "birefringence_at_589_nm": 0.213, "abbe_number": 43, "onset_of_direct_absorption_at_1_per_μm_eV": 5.34, "onset_above_band_gap_eV": 0.01, "onset_of_direct_absorption_at_10_per_μm_eV": 5.44, "direct_absorption_at_589_nm_per_μm": 0, "efficiency_of_an_ideal_solar_cell_0.5_μm_thick_by_direct_absorption_percent": 0.0}, "structure": {"cell": {"a": 8.941, "b": 9.946, "c": 9.567, "alpha": 66.59, "beta": 72.77, "gamma": 86.95}, "sites": [["Pr", "2i", 0.1038, 0.0637, 0.1656], ["C", "2i", 0.0759, 0.7952, 0.5419], ["C", "2i", 0.1224, 0.7707, 0.0226], ["C", "2i", 0.1585, 0.6675, 0.6345], ["C", "2i", 0.2385, 0.6734, 0.0971], ["C", "2i", 0.3005, 0.0302, 0.5853], ["C", "2i", 0.3234, 0.5626, 0.4419], ["C", "2i", 0.3731, 0.5526, 0.909], ["O", "2i", -0.0202, 0.8543, 0.6209], ["O", "2i", 0.0855, 0.7503, 0.9157], ["O", "2i", 0.0684, 0.8688, 0.0722], ["O", "2i", 0.115, 0.8342, 0.3932], ["O", "2i", 0.1692, 0.069, 0.6883], ["O", "2i", 0.2838, 0.1278, 0.8915], ["N", "2i", 0.1136, 0.4318, 0.6276], ["N", "2i", 0.1922, 0.4224, 0.1309], ["N", "2i", 0.1842, 0.3595, 0.5452], ["N", "2i", 0.1998, 0.561, 0.5649], ["N", "2i", 0.241, 0.3452, 0.0484], ["N", "2i", 0.2752, 0.5539, 0.0466], ["N", "2i", 0.3139, 0.435, 0.4289], ["N", "2i", 0.3539, 0.42, 0.9098], ["N", "2i", 0.4376, 0.6711, 0.355], ["N", "2i", 0.468, 0.6663, 0.7909], ["H", "2i", 0.0845, 0.6108, 0.7564], ["H", "2i", 0.1567, 0.1761, 0.6289], ["H", "2i", 0.1856, 0.6272, 0.226], ["H", "2i", 0.2381, 0.1039, 0.8216], ["H", "2i", 0.2663, 0.7121, 0.6374], ["H", "2i", 0.2717, 0.0331, 0.4812], ["H", "2i", 0.3462, 0.7397, 0.0673], ["H", "2i", 0.3284, 0.9204, 0.6539], ["H", "2i", 0.3809, 0.0776, 0.8886], ["H", "2i", 0.4021, 0.107, 0.547], ["H", "2i", 0.407, 0.7755, 0.334], ["H", "2i", 0.447, 0.3607, 0.2913], ["H", "2i", 0.4978, 0.7501, 0.8153], ["H", "2i", 0.4798, 0.3422, 0.7377], ["Cl", "2i", 0.4219, 0.0409, 0.1806]], "relaxed_in": "r²SCAN+rVV10", "starting_structure": "a measured one from the Crystallography Open Database"}, "ground_state": {"method": "r²SCAN+rVV10", "program": "our DFT code", "energy_above_hull_meV_per_atom": 208, "magnetic_order_without_4f_moments": "none"}, "notes_on_the_results": {"notes": ["Every transition is moved up by 1.11 eV, which makes the least direct gap 5.34 eV, as in HSE06. That is also its band gap, to within 0.02 eV.", "The transition across r²SCAN+rVV10's least direct gap, at the zone-boundary point k = (0, 0.5, 0), is weak: its Kane energy 2|p|²/m is 0.32 eV, as a mean over polarisations. The first transition at that point whose mean Kane energy is 1 eV or more lies 0.48 eV higher. But absorption is strong just above that gap, so the transition across the least direct gap doesn't describe the edge.", "Some polarisation reaches 1 per μm at 5.34 eV, and at 5.51 eV all of them do, a spread of 0.17 eV. The first polarisation lies at 53° from b and the last at 46° from b, 79° apart.", "Up to 12 eV, the mean ε₂, smoothed by 0.1 eV, has 5 peaks, of which the lowest in energy and the most prominent are 1.5 at 5.6 eV, 3.0 at 7.4 eV, 2.5 at 8.0 eV and 2.3 at 9.5 eV.", "The onsets share the error of HSE06's gap. In our tests on crystals other than halides to which it gave 4 to 6 eV, HSE06 missed 14 measured band gaps by 0.4 eV on average, nearly always too narrow, and 28 edges of absorption by as much, either way.", "The remaining notes are on the crystal's structure and ground state.", "The crystal's relaxation moved far from the starting structure.", "Its volume ends 7% smaller and its cell's c ends 6% shorter than in the measured structure from which it began. The calculation leaves out thermal and zero-point expansion."]}, "run_times": {"this_property": ["Our DFT code, HSE06 single point with band energies (78 atoms, 8 k-points, bands at 4 k-points): 3.0 min on 32 vCPUs (AMD EPYC).", "Our DFT code, r²SCAN+rVV10 single point with independent-particle optics (78 atoms, 36 k-points, 339 bands, k·p interpolation between the k-points): 84 s on 16 vCPUs (AMD EPYC).", "Our DFT code, r²SCAN+rVV10 single point with independent-particle optics (78 atoms, 36 k-points, 1 k-point for the optics, 126 empty bands): 76 s on 16 vCPUs (AMD EPYC).", "Together these used 2.3 vCPU-hours."]}}